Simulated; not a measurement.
{"formula": "BaHf2O5", "space_group": "C2/m", "property": "dielectric response", "method": {"name": "r²SCAN perturbation theory, at 0 K", "program": "dft", "known_error": "In our tests against measurements, in r²SCAN, electronic permittivities under 5, in transition metals' compounds, were typically 10% off (4 crystals), and static ones from 20 to 40 were 16% off (20, mostly measured at room temperature)."}, "notes": ["The indices and the reflectance, at normal incidence, hold well below the gap and above the vibrations, and the polarisability is by Clausius and Mossotti's relation. A single permittivity is a mean over directions, and the single index and the reflectance follow from the mean electronic permittivity. The principal indices are listed lowest first, and the birefringence is their spread.", "Tensors have x along a and y in the plane of a and b, and a Born tensor is that of the atom at its site's listed position, with a row for each direction of the field. An element's sites are numbered in the structure's order.", "The listed frequencies are harmonic, at Γ and transverse, with each degenerate set given once. Stability away from Γ wasn't calculated.", "The values leave out spin–orbit coupling.", "The remaining notes are on the crystal's structure and ground state.", "The gap in r²SCAN is typically 20 to 30% too narrow, by our tests."], "structure": {"cell": {"a": 18.239, "b": 4.098, "c": 9.808, "beta": 102.3}, "sites": [["Ba", "2a", 0, 0, 0], ["Ba", "4i", 0.1484, 0, 0.4995], ["Hf", "4i", 0.2919, 0, 0.1292], ["Hf", "4i", 0.3421, 0, 0.8177], ["Hf", "4i", 0.462, 0, 0.2918], ["O", "2d", 0, 0.5, 0.5], ["O", "4i", 0.0379, 0, 0.7226], ["O", "4i", 0.1765, 0, 0.1612], ["O", "4i", 0.2371, 0, 0.8993], ["O", "4i", 0.297, 0, 0.6213], ["O", "4i", 0.3501, 0, 0.3193], ["O", "4i", 0.3872, 0, 0.0605], ["O", "4i", 0.4489, 0, 0.8077]], "relaxed_in": "r²SCAN", "starting_structure": "a guess, made by putting other elements into another crystal's structure, and relaxing or resizing it with learned potentials"}, "values": {"static_permittivity": 26.7, "electronic_permittivity": 3.96, "ionic_permittivity": 22.7, "refractive_index": 1.99, "principal_refractive_indices": [1.978, 1.988, 2.003], "birefringence": 0.025, "reflectance_below_the_gap": 0.11, "electronic_polarisability_Å3_per_formula_unit": 14.1, "static_permittivity_tensor": [[33.1, 0, -3.9], [0, 18.7, 0], [-3.9, 0, 28.1]], "electronic_permittivity_tensor": [[3.92, 0, -0.01], [0, 4.01, 0], [-0.01, 0, 3.95]], "born_charges_e": [{"site": "Ba1", "mean": 2.82, "tensor": [[2.76, 0, 0.01], [0, 2.78, 0], [-0.15, 0, 2.93]]}, {"site": "Ba2", "mean": 2.8, "tensor": [[2.64, 0, -0.25], [0, 2.87, 0], [-0.25, 0, 2.9]]}, {"site": "Hf1", "mean": 4.71, "tensor": [[5.12, 0, 0.43], [0, 4.57, 0], [0.06, 0, 4.44]]}, {"site": "Hf2", "mean": 4.83, "tensor": [[4.65, 0, -0.09], [0, 4.9, 0], [-0.01, 0, 4.92]]}, {"site": "Hf3", "mean": 5.4, "tensor": [[4.9, 0, -0.18], [0, 6.28, 0], [0.22, 0, 5.03]]}, {"site": "O1", "mean": -2.58, "tensor": [[-1.41, 0, -0.48], [0, -1.46, 0], [-0.47, 0, -4.87]]}, {"site": "O2", "mean": -2.78, "tensor": [[-1.63, 0, 0.12], [0, -5.05, 0], [0.06, 0, -1.66]]}, {"site": "O3", "mean": -2.59, "tensor": [[-2.44, 0, 0.24], [0, -4.0, 0], [0.32, 0, -1.34]]}, {"site": "O4", "mean": -2.55, "tensor": [[-2.06, 0, 0.02], [0, -3.54, 0], [0.08, 0, -2.05]]}, {"site": "O5", "mean": -2.39, "tensor": [[-1.85, 0, -0.28], [0, -1.88, 0], [-0.24, 0, -3.44]]}, {"site": "O6", "mean": -2.46, "tensor": [[-2.69, 0, -0.47], [0, -1.69, 0], [-0.55, 0, -3.0]]}, {"site": "O7", "mean": -2.51, "tensor": [[-3.03, 0, 0.09], [0, -1.44, 0], [0.08, 0, -3.07]]}, {"site": "O8", "mean": -2.58, "tensor": [[-4.29, 0, 0.6], [0, -1.68, 0], [0.54, 0, -1.76]]}], "infrared_active_frequencies_cm-1": [31, 50, 70, 76, 86, 97, 98, 107, 123, 124, 143, 158, 191, 209, 231, 245, 247, 265, 266, 273, 299, 302, 320, 370, 377, 412, 440, 477, 495, 504, 568, 570, 613, 678, 717, 797], "permittivity_that_each_adds": [6.15, 0.57, 0.04, 0.2, 0.04, 1.26, 0.16, 3.57, 0.11, 0.07, 0.65, 0.79, 0.07, 0.6, 2.64, 0.04, 1.21, 0.31, 0.74, 0.12, 0.07, 0.01, 0.27, 0.6, 0.08, 0.71, 0.58, 0.02, 0.05, 0.4, 0.19, 0.03, 0.13, 0.08, 0.1, 0.03], "other_optical_frequencies_cm-1": [69, 76, 78, 88, 89, 100, 113, 134, 146, 157, 163, 193, 226, 248, 249, 260, 262, 293, 297, 299, 335, 343, 417, 441, 449, 479, 484, 499, 587, 602, 683, 704, 781], "highest_polar_longitudinal_frequency_cm-1": 818}, "ground_state": {"method": "r²SCAN", "program": "dft", "energy_above_hull_meV_per_atom": 93, "magnetic_order": "none"}, "notes_on_the_results": {"notes": ["Of the 22.7 that the ions add to the mean permittivity, 6.15 comes from the vibration at 31 cm⁻¹ (kinetic energy 71% Ba, 17% Hf and 12% O), 3.57 from that at 107 cm⁻¹ (47% Ba, 32% Hf and 21% O) and 2.64 from that at 231 cm⁻¹ (87% O and 13% Hf). The polar vibrations' mean frequency, weighted by what each adds and taken over inverse squares, is 56 cm⁻¹.", "The lowest optical vibration's kinetic energy is 71% Ba, 17% Hf and 12% O, and the highest one's 98% O.", "The structure's symmetry forbids piezoelectricity."]}, "run_times": {"this_property": ["r²SCAN DFPT Γ-point phonons, permittivity and Born charges with their ground state (24 atoms, 24 k-points, further k-points of its own for the field's response): 95 s on 16 vCPUs (AMD EPYC)."]}}